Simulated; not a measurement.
{"what": "Modifying a surface, as before an etch: added Cl, on a rearranged form of bare C54-TiSi₂(001)", "coverage": "24 Cl atoms in the cell, which is 15.3 per nm², or 3 for each (1×1) cell of the unreconstructed face", "series": "The coverage changes, through 1, 6, 8, 12, 18 and 24 in the cell.", "method": "Plane-wave PAW DFT in our DFT code, with a smooth cutoff centred on 570 eV, a Γ-centred 3×3 mesh, a dipole correction, and Gaussian smearing of 0.2 eV, extrapolated to zero. Slabs and gases were relaxed in r²SCAN+rVV10. RPBE and rev-vdW-DF2 are single points on the r²SCAN+rVV10 structures and lattice, and of those only rev-vdW-DF2 has dispersion. The cell keeps the untreated lattice, so a modified layer can be strained. Energies have no zero-point, thermal or spin–orbit terms, and none is a barrier. Each slab's energy had a search for lower electronic states, spin-polarised ones included. Each gas is the lowest of a few shapes, in each functional's own lowest spin, which needn't be the measured ground state.", "starting_surface": "Ti₃₂Si₆₄, over 156.7 Å². The slab was cut from the bulk crystal, with 4 atomic layers. The lowest 2 are held at the bulk's places. This four-layer slab takes a slight (2×1) distortion, which is calculated and not a measured one. All that, and any count in its name, describes the surface as it was first made. A further search with nothing added, on learned potentials and then in DFT, found a rearranged form, which is the start here. Its energy against the first, in eV a cell, is -1.05 in r²SCAN+rVV10, -0.67 in RPBE and -0.69 in rev-vdW-DF2. Back bonds broken: 12 Si–Ti and 5 Si–Si. New ones: 1 Ti–Ti, 6 Si–Si and 7 Si–Ti. Atoms other than H, N, O, S and halogens that lie over 1.2 Å from the first places that they best match: 5 Si (up to 3.8 Å; 1 lifted, by up to 1.5) and 2 Ti (up to 3.9 Å). Its top, from which heights count, lies 1.5 Å above the first form's. A real surface needn't have this form.", "search": "Basin hopping with short anneals, on the learned potentials PET-MAD-XS and PET-MAD-S (1.6), which have no spin, tried 10,093 structures, with the added atoms on the surface, in its bonds and beneath it. From the lowest, 200 more were tried on another learned potential. The lowest from a search that began on the surface as it was first made was a start and a candidate too. The lowest structures at a neighbouring coverage (after a further search) and with other added elements were also tried here, first on a learned potential. The structure shown was missed by this coverage's own search, and made from the lowest with another element in the added one's place. The surface's own atoms could move, but none was added or lost. A structure didn't count if a molecule had come off, if two like added atoms had bonded, if one lay among the held atoms, or if it stood over 6 Å above the starting top. DFT calculated 22 of them and relaxed 10, with PET-MAD-S choosing the optimiser's steps. DFT ranked them without spin, apart from the few that had a search for lower states, and then tried 19 of the others again with spin. The lowest in this cell needn't be the real surface's form, nor one that it can reach.", "known_errors": "This surface's values haven't been checked against measurements. On elemental metals, r²SCAN+rVV10 overbound 14 measured adatoms by a mean 12% of their bonds (0.41 eV), and RPBE erred by 5%. Against nine measured enthalpies of reactions among main-group gases, the bare electronic energies were off by a mean 2% (0.16 eV) in r²SCAN+rVV10, 8% in RPBE, 5% in rev-vdW-DF2 and 2% in HSE06. Against four of tungsten's fluorides, which also lack spin–orbit coupling, r²SCAN+rVV10 overbound by a mean 7% (0.9 eV). Removal energies haven't been checked against measurements, and aren't etch rates. They can jump by several eV between coverages, with how well the hole heals. Of about 1,600 whose remaining atoms another calculation also reached, a fifth were over 10% lower with the rest in its lowest known form. RPBE's removal energies can be far below the others'. In one test each on Si, TiN and HfO₂, relaxing the slabs in RPBE at its own volume raised them by 1, 5 and 19% (up to 0.65 eV), which closed under a fifth of that difference. A second search, twice as hard and from another seed, ended over 0.05 eV a cell above or below the first in 3 of 78 plain overlayers, and in 33 of 76 rebuilt layers. Those 33 differed by a median 3% of the mean reaction energy (0.04 eV), and four by over 10%. On the same structures and one k-point, VASP differed from our DFT code by a mean 0.7% in both 173 reaction energies (0.01 eV) and 100 removal energies (0.03 eV). Lower structures can still have been missed. A rebuilt layer's shift of levels depends on the structure that its search ended in, which all the methods share. In 76 such layers a second search moved it by a mean 22% (0.24 eV) in r²SCAN+rVV10, and by up to 2 eV, with a change of sign. It moved 78 plain overlayers' shifts by a mean 4%, and seven of those by 0.05 to 0.5 eV.", "lowest_structure_in_r²SCAN+rVV10": "Back bonds broken in the cell: 41. Added atoms that lie beneath a neighbour: 3. Atoms other than H, N, O, S and halogens that lie over 1.2 Å from the starting places that they best match: 10 Si (up to 6.2 Å; 4 lifted by over 1.5 Å, and at most 3.9) and 3 Ti (up to 8.9 Å; 2 lifted by over 1.5 Å, and at most 5.5). With so many moved, another matching of the atoms could give far fewer broken and new bonds. New bonds among the surface's own atoms: 7 Si–Ti and 13 Si–Si.", "reaction_energies_eV (negative is downhill)": [{"reaction": "1/2 Cl₂(g) → Cl(surface)", "mean_from_the_starting_surface": {"r²SCAN+rVV10": -2.13, "RPBE": -1.63, "rev-vdW-DF2": -1.97}, "methods_on_its_sign": "they agree", "mean_from_18_to_24_in_the_cell": {"r²SCAN+rVV10": -1.8, "RPBE": -1.36, "rev-vdW-DF2": -1.66}}, {"reaction": "Cl(g) → Cl(surface)", "mean_from_the_starting_surface": {"r²SCAN+rVV10": -3.44, "RPBE": -2.93, "rev-vdW-DF2": -3.38}, "methods_on_its_sign": "they agree"}, {"reaction": "HCl(g) → Cl(surface) + 1/2 H₂(g)", "mean_from_the_starting_surface": {"r²SCAN+rVV10": -1.17, "RPBE": -0.73, "rev-vdW-DF2": -1.11}, "methods_on_its_sign": "they agree"}], "taking_off_an_atom": {"about": "The energy to take one atom of the surface into the gas, alone or with ligands from within 5 Å. PET-MAD-S ranked up to 12 unlike atoms that have enough within that reach, mostly with only their own and the nearest others, and DFT relaxed what the easiest of those left behind. That had no further search, so each value is an upper bound on its reaction's energy in this cell. A lone atom was taken from a modified site. Bonds and moves are net changes, since a like atom can drop into the hole. Only these products were tried.", "from_this_surface": [{"leaves_as": "TiCl₃(g)", "its_unpaired_electrons_in_r²SCAN+rVV10": 1, "energy_eV": {"r²SCAN+rVV10": 2.12, "RPBE": 1.05, "rev-vdW-DF2": 2.14}, "methods_on_the_sign": "they agree", "bonds_cut": {"Ti–Cl": 2}, "net_bonds_gained_by_the_rest": {"Si–Cl": 1}, "its_ligands": "It had 3 of its 3 ligands already.", "atoms_tried": 2, "largest_move_of_the_rest_Å": 0.81}, {"leaves_as": "TiCl₄(g)", "its_unpaired_electrons_in_r²SCAN+rVV10": 0, "energy_eV": {"r²SCAN+rVV10": 0.77, "RPBE": -0.62, "rev-vdW-DF2": 0.65}, "methods_on_the_sign": "they disagree, though the two with dispersion agree", "bonds_cut": {"Ti–Cl": 2}, "its_ligands": "It had 4 of its 4 ligands already.", "atoms_tried": 2, "largest_move_of_the_rest_Å": 0.69}, {"leaves_as": "SiCl₄(g)", "its_unpaired_electrons_in_r²SCAN+rVV10": 0, "energy_eV": {"r²SCAN+rVV10": 1.08, "RPBE": -0.5, "rev-vdW-DF2": 1.05}, "methods_on_the_sign": "they disagree, though the two with dispersion agree", "bonds_cut": {"Si–Si": 1, "Si–Cl": 1, "Ti–Cl": 1}, "net_bonds_gained_by_the_rest": {"Si–Ti": 1, "Si–Cl": 1, "Si–Si": -1}, "its_ligands": "It had 3 of its 4 ligands, and took 1 from other atoms.", "atoms_tried": 4, "largest_move_of_the_rest_Å": 2.79}], "from_the_starting_surface": [{"leaves_as": "Ti(g)", "its_unpaired_electrons_in_r²SCAN+rVV10": 4, "energy_eV": {"r²SCAN+rVV10": 6.74, "RPBE": 6.46, "rev-vdW-DF2": 7.1}, "methods_on_the_sign": "they agree", "bonds_cut": {"Ti–Ti": 1, "Si–Ti": 6}, "atoms_tried": 8, "largest_move_of_the_rest_Å": 0.59}]}, "the_modified_layer": {"about": "All in r²SCAN+rVV10, as means over each group. For the surface's own atoms, two numbers are the values before and after the modification. Bonds are judged by distance. A back bond joins two of the starting surface's atoms, other than H and terminal groups, and counts as broken once it's 25% longer or another atom has gone into it. ICOHP (more negative for a stronger covalent bond, and not a bond energy) and the bond order ICOBI come from our DFT code's own, still provisional projection, and compare only between bonds of the same elements. Bader's charges are left out where their basins are in doubt. Löwdin's depend on the projection, and show only trends.", "added_atoms": [{"atoms": "8 Cl, bonded to 1 Si", "height_over_those_Å": 0.83, "Bader_charge_e": -0.75, "Löwdin_charge_e": -0.19, "Cl–Si": {"length_Å": 2.038, "range_Å": [2.02, 2.09], "ICOHP_eV": -7.39, "ICOBI": 0.9}}, {"atoms": "6 Cl, bonded to 2 Ti", "height_over_those_Å": 1.25, "Bader_charge_e": -0.64, "Löwdin_charge_e": -0.24, "Cl–Ti": {"length_Å": 2.435, "range_Å": [2.37, 2.62], "ICOHP_eV": -2.76, "ICOBI": 0.47}}, {"atoms": "5 Cl, bonded to 1 Ti", "height_over_those_Å": 1.32, "Bader_charge_e": -0.54, "Löwdin_charge_e": -0.27, "Cl–Ti": {"length_Å": 2.227, "range_Å": [2.17, 2.32], "ICOHP_eV": -4.54, "ICOBI": 0.97}}, {"atoms": "2 Cl, bonded to 2 Ti, with at least one of those over 0.6 Å above it", "height_over_those_Å": 0.05, "Bader_charge_e": -0.62, "Löwdin_charge_e": -0.31, "Cl–Ti": {"length_Å": 2.465, "range_Å": [2.42, 2.52], "ICOHP_eV": -2.58, "ICOBI": 0.47}}, {"atoms": "1 Cl, bonded to 3 Ti", "height_over_those_Å": 0.88, "Bader_charge_e": -0.68, "Löwdin_charge_e": -0.22, "Cl–Ti": {"length_Å": 2.61, "range_Å": [2.56, 2.64], "ICOHP_eV": -1.75, "ICOBI": 0.3}}, {"atoms": "1 Cl, bonded to 1 Si, with at least one of those over 0.6 Å above it", "height_over_those_Å": -1.32, "Bader_charge_e": -0.76, "Löwdin_charge_e": -0.21, "Cl–Si": {"length_Å": 2.045, "ICOHP_eV": -7.32, "ICOBI": 0.88}}, {"atoms": "1 Cl, bonded to 1 Si and 1 Ti", "height_over_those_Å": 1.03, "Bader_charge_e": -0.77, "Löwdin_charge_e": -0.16, "Cl–Si": {"length_Å": 2.114, "ICOHP_eV": -6.06, "ICOBI": 0.73}, "Cl–Ti": {"length_Å": 2.655, "ICOHP_eV": -1.7, "ICOBI": 0.27}}], "lowest_and_highest_added_atom_over_the_starting_top_Å": [-1.47, 5.6], "mean_distance_to_the_nearest_like_added_atom_Å": {"Cl": 3.27}, "the_surface's_atoms": [{"atoms": "1 lifted Si, bonded to 1 Cl of the added atoms", "rise_Å": 3.08, "Bader_charge_e": [-0.81, 0.91], "change_of_Löwdin_charge_e": 0.65, "back_bonds_an_atom": {"before": 5.0, "kept": 0.0, "broken": 5.0, "new": {"Si": 3.0}}}, {"atoms": "3 lifted Si, bonded to 3 Cl of the added atoms", "rise_Å": 3.63, "Bader_charge_e": [-0.49, 2.09], "change_of_Löwdin_charge_e": 1.13, "back_bonds_an_atom": {"before": 4.7, "kept": 0.0, "broken": 4.7, "new": {"Si": 1.0}}}, {"atoms": "5 Ti, bonded to 1 Cl of the added atoms", "rise_Å": 0.07, "Bader_charge_e": [1.26, 1.34], "change_of_Löwdin_charge_e": 0.06, "back_bonds_an_atom": {"before": 8.8, "kept": 8.0, "broken": 0.8, "new": {"Si": 0.6}}, "kept_back_bonds": {"to": "Si", "length_Å": [2.68, 2.723], "ICOHP_eV": [-1.66, -1.56], "ICOBI": [0.317, 0.305]}}, {"atoms": "5 Ti, bonded to 2 Cl of the added atoms", "rise_Å": 0.06, "Bader_charge_e": [1.24, 1.44], "change_of_Löwdin_charge_e": 0.08, "back_bonds_an_atom": {"before": 7.0, "kept": 5.0, "broken": 2.0, "new": {"Si": 0.6}}, "kept_back_bonds": {"to": "Si, Ti", "length_Å": [2.643, 2.674], "ICOHP_eV": [-1.82, -1.74], "ICOBI": [0.384, 0.37]}}, {"atoms": "2 lifted Ti, bonded to 5 Cl of the added atoms", "rise_Å": 3.84, "Bader_charge_e": [1.25, 1.87], "change_of_Löwdin_charge_e": 0.34, "back_bonds_an_atom": {"before": 6.5, "kept": 1.0, "broken": 5.5}, "kept_back_bonds": {"to": "Si", "length_Å": [2.628, 2.573], "ICOHP_eV": [-2.03, -2.2], "ICOBI": [0.44, 0.518]}}], "broken_back_bonds_in_the_cell": 41}, "levels_eV": {"work_function_before_and_after": {"r²SCAN+rVV10": [4.5, 5.76], "RPBE": [4.3, 5.55], "rev-vdW-DF2": [4.58, 5.78]}, "its_change": {"r²SCAN+rVV10": 1.26, "RPBE": 1.25, "rev-vdW-DF2": 1.2}}, "other_structures": {"others_that_r²SCAN+rVV10_relaxed_to_within_0.01_to_0.2_eV_a_cell": 0, "some_with_other_sites_or_bonds (which needn't be the next lowest)": [{"r²SCAN+rVV10_energy_above_this_one_eV_a_cell": 0.74, "added_atoms": "8 Cl bonded to 1 Si; 6 Cl bonded to 2 Ti; 5 Cl bonded to 1 Ti; 2 Cl bonded to 2 Ti, with at least one of those over 0.6 Å above it; 1 Cl bonded to 1 Si and 1 Ti; 1 Cl bonded to 1 Si, with at least one of those over 0.6 Å above it; 1 Cl bonded to 3 Ti. Broken bonds of the surface's own: 39. New ones: 20."}]}, "structure": {"about": "Relaxed in r²SCAN+rVV10, in Cartesian Å, and without its 48 deepest atoms.", "cell": [[12.547, 0.0, 0.0], [-1.763, 12.492, 0.0], [0.0, 0.0, 26.0]], "added": ["Cl 5.58 5.79 15.58", "Cl 5.21 10.03 15.54", "Cl 7.23 0.97 14.65", "Cl 2.02 5.31 14.42", "Cl 2.70 11.67 14.10", "Cl 4.25 2.89 14.02", "Cl 7.68 7.53 13.80", "Cl 7.71 4.24 13.53", "Cl 0.63 9.05 13.21", "Cl 7.11 11.03 13.07", "Cl 3.92 7.84 12.82", "Cl 10.66 7.15 12.17", "Cl 1.96 3.42 11.75", "Cl 4.41 11.17 11.56", "Cl 1.19 6.55 11.08", "Cl 6.66 8.69 10.88", "Cl 8.55 0.91 10.82", "Cl 5.44 3.29 10.74", "Cl 9.28 10.79 10.69", "Cl 9.08 4.52 10.34", "Cl 2.83 2.65 8.72", "Cl 10.79 1.67 8.70", "Cl -0.39 4.99 8.62", "Cl -0.83 12.20 8.51"], "others": ["Ti 4.90 11.49 13.94", "Si 6.51 5.86 13.76", "Si 3.21 4.36 13.06", "Si 4.72 6.02 12.21", "Si -0.17 8.07 11.63", "Ti 6.68 11.04 10.59", "Si 4.96 6.30 9.84", "Si -0.37 9.25 9.67", "Si 3.50 8.12 8.90", "Ti 5.94 8.63 8.58", "Ti 4.87 3.89 8.57", "Si 5.10 11.14 8.48", "Ti 1.12 7.04 8.47", "Ti 8.61 0.72 8.46", "Ti 10.15 10.37 8.42", "Si 6.80 6.04 8.40", "Ti 9.59 5.49 8.39", "Si 10.92 7.80 8.38", "Si 8.51 7.84 8.29", "Si 1.45 9.62 8.27", "Si 7.55 10.73 8.26", "Si 3.27 5.82 8.11", "Si 2.52 11.71 8.05", "Si 6.78 2.36 8.04", "Ti -0.88 6.26 6.36", "Ti 2.68 3.14 6.36", "Si 5.39 9.89 6.36", "Ti 6.26 0.03 6.35", "Ti 7.21 4.62 6.35", "Si 6.29 7.28 6.33", "Ti 10.76 1.55 6.33", "Ti -0.02 11.00 6.33", "Si 10.78 8.95 6.29", "Si 0.80 8.42 6.29", "Ti 3.61 7.80 6.27", "Si 9.92 4.15 6.27", "Si 7.19 11.98 6.26", "Si 4.57 5.17 6.26", "Si 5.32 2.62 6.25", "Ti 8.08 9.34 6.25", "Si 3.43 0.57 6.25", "Si 1.76 5.87 6.22", "Si 8.97 6.74 6.22", "Si 8.16 2.04 6.22", "Si 1.01 1.16 6.20", "Si 9.75 11.45 6.18", "Si -0.11 3.52 6.18", "Si 2.93 10.28 6.16"]}, "run_times": ["r²SCAN+rVV10 relaxation of the starting surface in our DFT code, with other functionals' single points, 2 runs (96 atoms): 1,681 to 2,673 s each on 16 vCPUs (AMD EPYC, Intel Xeon).", "r²SCAN+rVV10 relaxations of a gas in our DFT code, with other functionals' single points, 8 runs (1 to 5 atoms): 29 to 550 s each on 8 vCPUs (AMD EPYC, Intel Xeon).", "r²SCAN+rVV10 relaxations with the treatment undone, in our DFT code (96 atoms): 301 s on 32 vCPUs (AMD EPYC 9755).", "r²SCAN+rVV10 relaxations of the surfaces that products leave behind, in our DFT code, with other functionals' single points, 2 runs (95 to 116 atoms): 4,772 to 10,463 s each on 32 vCPUs (AMD EPYC 9755, Intel Xeon).", "basin hopping on the learned potentials PET-MAD-XS and PET-MAD-S (1.6), 3 runs (120 atoms): 2,342 to 5,026 s each on 16 vCPUs (AMD EPYC, Intel Xeon).", "random changes to structures, with no calculation: 7 s on 4 vCPUs (AMD EPYC).", "relaxations with a learned potential, and not DFT, 3 runs (120 atoms): 2 to 30 s each on one shared H100.", "r²SCAN+rVV10 relaxations of a coverage's candidates in our DFT code, with other functionals' single points, 3 runs (120 atoms): 3,191 to 17,847 s each on 32 vCPUs (AMD EPYC 9755, Intel Xeon).", "a look for atoms to remove, on the learned potential PET-MAD-S (1.6): 89 s on 32 vCPUs (AMD EPYC 9755)."]}